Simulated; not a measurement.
{"material": "amorphous SiO₂/largely crystalline HfO₂ with an oxide layer of 75% Gd and 25% In", "family": "dipole layers between amorphous silica and largely crystalline hafnia", "design": {"dopant": "Gd", "codopant": "In", "share": 25}, "added_cations_1e14_per_cm2": {"Gd": 5.44, "In": 1.81}, "method": "Learned potentials made this structure. NEP89 quenched the two films, and PET-MAD relaxed them, and then, with every mass set to 25 u, melted the middle of the stack at 5000 K, held it at 3200 K for 4.5 ps, cooled it to 1400 K in 9 ps and then to 100 K, and relaxed it. r²SCAN in VASP at 420 eV (PAW, Γ point, dipole correction) then relaxed it for up to 12 steps, towards 0.12 eV/Å. Atoms tagged 0 stayed where the potentials put them, and those tagged 2 moved as one body. A threshold shift is the vacuum step of a blank, which is the same stack with a layer of HfO₂, less this stack's. The learned potential is poor for open 4f shells, so it melted Y in place of Gd, and only the DFT relaxation tells the two apart. There Gd is trivalent, with its 4f electrons held in the core, so their levels are left out of the gap. Our DFT code has no PAW file of Eu, Gd or Yb with 4f in the core, so VASP calculated these cells. The undoped ones are our DFT code's.", "check_against_measurements": "This method missed its check: for six elements, differences between mean shifts were 0.32 V off, where 0.25 was allowed and predicting no change gives 0.44. That supports a large change's direction, and not its size. The other quantities are unchecked. Measured with Gd alone, in other stacks: about −0.35 V from a cap of unknown dose, though +0.11 V without the gate's silicon overlayer (Caraveo-Frescas et al., Applied Physics Letters, 2012). No measured shift was compared for In.", "limits": "There is no silicon channel, gate metal or fixed charge, and the layer was put at the interface by hand. The potentials have no explicit long-range electrostatics. PET-MAD's energies favour large dipoles more than r²SCAN's do, so it probably exaggerates differences between layers. The slab's free faces can set its gap. The melt's height is fixed by an assumed volume for each oxide, which the added thickness mostly repeats.", "note": "This is one small glass. Its step scatters from glass to glass by 0.6 to 1.2 V, depending on the layer, so only the mean of many is a prediction. A state's shares are of its weight inside VASP's PAW spheres, and another division would give other shares.", "zero_of_the_shifts": "The blank only adds HfO₂ to HfO₂, which should shift nothing, yet its vacuum step lies 0.26 ± 0.05 V from that of the stack with no layer, for an unknown cause. So the zero of these shifts is unsure by about that much, and those from the blank were mostly more negative than the measured ones.", "threshold_shift_of_all_cells_V": {"mean": -0.324, "standard_error": 0.075, "cells": 127, "mean_from_the_stack_with_no_layer": -0.064}, "r2SCAN": {"vacuum_step_hafnia_less_silica_eV": -1.247, "slab_gap_eV": 3.723, "highest_filled_state_shares": {"O": 0.94, "Si": 0.0, "Hf": 0.03, "Gd": 0.03, "In": 0.0}, "lowest_empty_state_shares": {"O": 0.34, "Si": 0.0, "Hf": 0.17, "Gd": 0.09, "In": 0.39}, "threshold_shift_V": -0.615, "largest_force_left_eV_per_angstrom": 0.092, "dopants": {"Gd": {"effective_coordination_number": 5.44, "oxygen_bond_angstrom": 2.316, "share_of_its_oxygens_on_Si": 0.37, "share_of_its_oxygens_on_Hf": 0.63}, "In": {"effective_coordination_number": 4.88, "oxygen_bond_angstrom": 2.153, "share_of_its_oxygens_on_Si": 0.22, "share_of_its_oxygens_on_Hf": 0.78}}, "Si_O_Si_bridges": 42, "oxygens_on_one_Si": 12, "O_O_bonds": 0}, "structure_from_the_learned_potentials": {"cell_angstrom": [10.5, 10.5, 29.0], "elements": "O O O O Si O Si O O O O O Si O O Si Si Si O Si Si O O O Si O Si O O Si O O O Si O O O O O Si Si O O Si O O O O O Si Si O O O O O O Si Si O Si O O O Si Si O O Si O O Si O Hf Hf O O O O O O O O O O O O Hf O O Hf Hf O O O Hf Hf O O Hf O Hf Hf O Hf Hf Hf Hf O O Hf O Hf O O O O O O O O O O Hf O O O O Hf Hf Hf Hf O O O O Hf O Hf O O Hf O O O O Gd O O O In O O O O Gd Gd O Gd Gd O Gd In O", "tags": "01001111001000010100011011110001001000001110110010001011111100011010110121211222221112211222122211121112112111222212111121112122211212222221211111111111111111111111", "positions_angstrom": [[7.958, 3.794, 7.562], [6.321, 8.901, 10.002], [5.118, 6.359, 5.262], [9.864, 5.05, 6.012], [2.9, 9.663, 9.501], [0.747, 2.813, 9.698], [3.113, 3.809, 11.185], [5.738, 6.257, 10.789], [9.252, 0.925, 7.714], [0.346, 1.408, 5.581], [2.84, 2.479, 12.041], [6.62, 9.999, 7.576], [1.799, 3.466, 8.525], [5.679, 4.941, 7.351], [5.818, 0.955, 5.403], [10.175, 7.227, 12.279], [1.825, 1.175, 6.258], [6.972, 5.318, 10.323], [1.164, 7.209, 6.469], [4.845, 2.131, 5.954], [5.746, 4.946, 5.718], [6.416, 3.963, 9.596], [6.101, 5.899, 13.296], [1.703, 10.051, 6.264], [0.833, 1.314, 10.368], [2.175, 5.262, 14.305], [8.749, 4.44, 12.798], [8.321, 9.624, 15.227], [5.318, 7.782, 7.592], [0.31, 5.913, 7.043], [3.46, 8.271, 5.917], [5.256, 0.311, 11.598], [8.858, 8.914, 8.743], [5.643, 9.071, 8.525], [2.968, 9.022, 10.946], [2.117, 8.838, 8.342], [7.311, 4.863, 5.254], [4.976, 3.59, 5.202], [1.847, 2.175, 7.546], [2.095, 8.552, 6.744], [9.088, 7.384, 9.275], [4.448, 9.336, 18.344], [7.629, 0.561, 9.972], [9.296, 1.217, 6.084], [7.958, 4.421, 14.223], [3.07, 3.78, 9.527], [4.357, 10.012, 8.843], [9.771, 6.56, 8.069], [7.828, 6.399, 9.497], [6.4, 3.652, 8.035], [5.002, 7.804, 5.992], [8.697, 2.614, 5.508], [9.877, 7.477, 10.713], [8.28, 0.032, 5.535], [10.161, 0.286, 9.959], [0.141, 8.404, 15.703], [3.732, 6.697, 12.622], [8.872, 0.032, 9.027], [5.016, 5.823, 12.159], [1.237, 7.257, 12.677], [6.719, 10.214, 5.939], [3.318, 1.574, 5.68], [5.481, 2.404, 7.464], [0.754, 1.138, 11.995], [9.256, 8.338, 14.858], [8.514, 4.124, 6.066], [2.254, 0.66, 9.847], [6.064, 8.851, 5.314], [6.623, 10.208, 10.999], [9.699, 5.768, 12.792], [1.253, 4.799, 7.776], [2.275, 6.038, 12.876], [6.318, 2.411, 21.974], [9.402, 9.323, 19.586], [7.782, 2.409, 23.367], [0.408, 0.96, 14.585], [9.937, 0.666, 20.166], [1.065, 5.912, 21.977], [1.065, 9.416, 21.974], [1.068, 2.414, 21.984], [9.04, 9.424, 21.776], [3.829, 7.665, 23.733], [4.737, 5.645, 17.893], [2.467, 7.33, 19.432], [2.493, 10.455, 16.958], [6.635, 4.157, 23.796], [3.792, 9.426, 21.778], [2.546, 9.576, 18.863], [9.612, 3.07, 12.831], [3.827, 4.163, 23.744], [5.205, 7.66, 22.268], [7.787, 5.908, 23.366], [2.498, 4.398, 19.531], [1.39, 7.664, 23.786], [9.043, 2.412, 21.785], [5.199, 0.662, 22.266], [7.712, 0.612, 16.692], [9.744, 6.114, 18.138], [8.68, 6.873, 15.244], [10.449, 0.664, 22.269], [8.058, 1.683, 14.906], [8.629, 3.352, 15.849], [6.674, 5.943, 15.162], [6.64, 7.659, 23.792], [1.022, 5.858, 19.189], [4.05, 6.045, 19.672], [7.787, 9.413, 23.363], [6.067, 4.073, 17.888], [1.965, 4.877, 11.742], [5.209, 7.593, 20.208], [2.537, 5.912, 23.363], [6.314, 9.411, 21.978], [2.536, 2.413, 23.371], [9.075, 4.163, 23.74], [9.596, 1.471, 17.229], [1.383, 0.661, 23.795], [4.335, 2.679, 17.757], [7.652, 4.891, 16.766], [1.678, 5.731, 17.273], [10.442, 4.05, 15.559], [9.074, 0.661, 23.741], [5.391, 4.476, 15.803], [5.023, 4.106, 20.067], [8.542, 6.085, 19.744], [6.632, 0.662, 23.792], [4.512, 4.324, 11.799], [3.825, 0.664, 23.74], [1.386, 4.165, 23.798], [10.452, 7.664, 22.264], [5.984, 9.406, 19.53], [3.868, 1.049, 16.041], [10.451, 4.161, 22.272], [7.522, 4.424, 19.37], [9.042, 5.914, 21.78], [9.079, 7.665, 23.733], [3.794, 5.909, 21.78], [2.536, 9.416, 23.361], [3.792, 2.416, 21.786], [5.199, 4.158, 22.271], [5.818, 0.402, 16.097], [6.316, 5.907, 21.981], [3.56, 2.607, 19.667], [10.307, 7.479, 20.186], [7.748, 7.922, 19.639], [9.524, 8.416, 13.226], [7.35, 2.442, 17.538], [8.99, 2.535, 19.445], [3.929, 0.047, 14.303], [7.733, 10.144, 18.518], [0.495, 9.391, 18.329], [10.482, 6.101, 16.142], [2.843, 2.596, 15.346], [2.541, 0.891, 19.59], [7.822, 4.613, 11.507], [7.472, 9.983, 12.396], [3.192, 0.28, 12.191], [1.238, 2.922, 13.756], [10.222, 4.367, 20.072], [3.28, 4.594, 16.191], [5.989, 9.6, 14.23], [5.992, 7.785, 15.249], [9.253, 0.79, 13.153], [0.469, 0.001, 16.42], [5.386, 0.677, 20.181]]}, "structure_after_r2SCAN": {"cell_angstrom": [10.5, 10.5, 29.0], "elements": "O O O O Si O Si O O O O O Si O O Si Si Si O Si Si O O O Si O Si O O Si O O O Si O O O O O Si Si O O Si O O O O O Si Si O O O O O O Si Si O Si O O O Si Si O O Si O O Si O Hf Hf O O O O O O O O O O O O Hf O O Hf Hf O O O Hf Hf O O Hf O Hf Hf O Hf Hf Hf Hf O O Hf O Hf O O O O O O O O O O Hf O O O O Hf Hf Hf Hf O O O O Hf O Hf O O Hf O O O O Gd O O O In O O O O Gd Gd O Gd Gd O Gd In O", "tags": "01001111001000010100011011110001001000001110110010001011111100011010110121211222221112211222122211121112112111222212111121112122211212222221211111111111111111111111", "positions_angstrom": [[7.958, 3.794, 7.562], [6.325, 8.872, 9.988], [5.118, 6.359, 5.262], [9.864, 5.05, 6.012], [2.896, 9.668, 9.486], [0.748, 2.832, 9.68], [3.211, 3.838, 11.143], [5.714, 6.288, 10.703], [9.252, 0.925, 7.714], [0.346, 1.408, 5.581], [2.944, 2.487, 11.947], [6.62, 9.999, 7.576], [1.799, 3.466, 8.525], [5.679, 4.941, 7.351], [5.818, 0.955, 5.403], [10.234, 7.247, 12.184], [1.825, 1.175, 6.258], [6.959, 5.357, 10.249], [1.164, 7.209, 6.469], [4.845, 2.131, 5.954], [5.746, 4.946, 5.718], [6.404, 3.964, 9.595], [6.214, 6.069, 13.21], [1.703, 10.051, 6.264], [0.829, 1.326, 10.321], [2.15, 5.399, 14.255], [8.827, 4.483, 12.678], [8.437, 9.675, 15.085], [5.318, 7.782, 7.592], [0.31, 5.913, 7.043], [3.46, 8.271, 5.917], [5.267, 0.221, 11.646], [8.858, 8.914, 8.743], [5.643, 9.071, 8.525], [2.95, 9.035, 10.932], [2.117, 8.838, 8.342], [7.311, 4.863, 5.254], [4.976, 3.59, 5.202], [1.847, 2.175, 7.546], [2.095, 8.552, 6.744], [9.053, 7.381, 9.232], [4.596, 9.428, 18.148], [7.554, 0.572, 9.908], [9.296, 1.217, 6.084], [8.043, 4.47, 14.102], [3.099, 3.8, 9.49], [4.357, 10.012, 8.843], [9.771, 6.56, 8.069], [7.762, 6.434, 9.372], [6.4, 3.652, 8.035], [5.002, 7.804, 5.992], [8.697, 2.614, 5.508], [9.865, 7.446, 10.64], [8.28, 0.032, 5.535], [10.059, 0.36, 10.03], [0.286, 8.46, 15.512], [3.796, 6.745, 12.602], [8.834, 0.038, 9.017], [5.087, 5.89, 12.127], [1.306, 7.324, 12.519], [6.719, 10.214, 5.939], [3.318, 1.574, 5.68], [5.481, 2.404, 7.464], [0.847, 1.17, 11.94], [9.368, 8.387, 14.731], [8.514, 4.124, 6.066], [2.199, 0.644, 9.744], [6.064, 8.851, 5.314], [6.624, 10.184, 10.969], [9.827, 5.778, 12.726], [1.253, 4.799, 7.776], [2.323, 6.108, 12.802], [6.515, 2.469, 21.704], [9.566, 9.374, 19.35], [7.98, 2.467, 23.097], [0.517, 0.978, 14.441], [10.134, 0.705, 19.924], [1.262, 5.97, 21.708], [1.262, 9.474, 21.704], [1.264, 2.473, 21.714], [9.238, 9.483, 21.507], [4.026, 7.723, 23.463], [4.954, 5.727, 17.684], [2.645, 7.418, 19.222], [2.627, 10.549, 16.844], [6.832, 4.215, 23.526], [3.989, 9.484, 21.508], [2.72, 9.643, 18.712], [9.658, 3.099, 12.657], [4.024, 4.221, 23.474], [5.402, 7.718, 21.998], [7.984, 5.966, 23.096], [2.656, 4.49, 19.273], [1.587, 7.722, 23.516], [9.24, 2.47, 21.515], [5.396, 0.72, 21.996], [7.838, 0.668, 16.484], [9.921, 6.179, 17.896], [8.798, 6.924, 15.115], [10.646, 0.723, 21.999], [8.173, 1.751, 14.745], [8.722, 3.41, 15.709], [6.81, 6.005, 15.085], [6.837, 7.718, 23.522], [1.18, 5.967, 18.958], [4.207, 6.132, 19.424], [7.984, 9.471, 23.093], [6.217, 4.11, 17.744], [2.056, 4.896, 11.71], [5.388, 7.645, 19.952], [2.734, 5.97, 23.093], [6.511, 9.469, 21.708], [2.733, 2.471, 23.102], [9.272, 4.222, 23.47], [9.711, 1.551, 17.031], [1.58, 0.72, 23.526], [4.461, 2.733, 17.565], [7.792, 4.956, 16.652], [1.865, 5.862, 17.084], [10.542, 4.066, 15.426], [9.271, 0.719, 23.472], [5.565, 4.48, 15.636], [5.172, 4.163, 19.816], [8.717, 6.128, 19.488], [6.829, 0.72, 23.522], [4.586, 4.373, 11.812], [4.022, 0.723, 23.47], [1.584, 4.224, 23.528], [10.649, 7.723, 21.994], [6.175, 9.447, 19.282], [4.01, 1.112, 15.941], [10.648, 4.219, 22.002], [7.681, 4.476, 19.198], [9.239, 5.972, 21.51], [9.276, 7.724, 23.464], [3.992, 5.968, 21.51], [2.733, 9.474, 23.092], [3.989, 2.475, 21.516], [5.396, 4.216, 22.002], [5.95, 0.48, 15.932], [6.513, 5.966, 21.711], [3.667, 2.711, 19.45], [10.48, 7.535, 19.938], [7.931, 7.961, 19.398], [9.595, 8.452, 13.098], [7.454, 2.495, 17.335], [9.167, 2.584, 19.189], [3.972, -0.002, 14.288], [7.916, 10.195, 18.294], [0.676, 9.434, 18.151], [10.699, 6.142, 15.887], [2.984, 2.624, 15.176], [2.723, 0.97, 19.422], [7.887, 4.738, 11.412], [7.536, 9.935, 12.303], [3.152, 0.269, 12.239], [1.302, 2.966, 13.643], [10.405, 4.452, 19.821], [3.44, 4.632, 16.051], [6.023, 9.568, 14.11], [6.092, 7.806, 15.269], [9.312, 0.794, 13.0], [0.617, 0.053, 16.275], [5.621, 0.709, 19.94]]}, "run_times": ["melt and quench of 2 cells with the learned potential PET-MAD, 64 runs (164 atoms): 2,525 to 8,018 s each on 4 vCPUs (AMD EPYC, Intel Xeon).", "r²SCAN relaxation in VASP, 128 runs (164 atoms): 1,011 to 12,956 s each on 16 vCPUs (AMD EPYC, Intel Xeon).", "HSE06 single point in VASP, 4 runs (164 atoms): 1,352 to 2,880 s each on 16 vCPUs (AMD EPYC)."]}